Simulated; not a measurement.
{"formula": "YScO3", "space_group": "P6_3cm", "property": "surface energy and band edges", "of": {"face": "(1 0 -1 0)", "termination": "O, with YScO at 0.14 Å, O at 0.27 Å and YScO3 at 1.92 Å beneath it as cut"}, "method": {"name": "r²SCAN on a slab, with HSE06 for the band edges that are marked so", "program": "dft", "known_error": "In our tests on ten faces, ionisation energies were on average 0.4 eV off in HSE06 and 0.8 in r²SCAN, and up to 1.1 and 1.7 too low (MgO), and seven faces' affinities 0.3 and 0.4 eV off on average, and up to 0.9 and 1.2; the surface energy is untested."}, "notes": ["The band edges are the crystal's own, and leave out the face's states in the gap.", "The cut breaks 10.7 Y–O (2.29 to 2.32 Å) and 5.3 Sc–O (2.07 Å) bonds per nm², for the two new faces together.", "The slab is bare and stoichiometric. A learned potential (PET-OMat) chose its cut and starting positions, from which r²SCAN relaxed it, with its middle held. A reconstruction may have been missed.", "The remaining notes are on the crystal's structure and ground state.", "The gap in r²SCAN is typically 20 to 30% too narrow, by our tests."], "caution": "Some of these results are doubtful; see the notes after them.", "structure": {"cell": {"a": 6.168, "c": 12.178}, "sites": [["Y", "2a", 0, 0, 0], ["Y", "4b", "1/3", "2/3", 0.0382], ["Sc", "6c", 0.3337, 0, 0.2726], ["O", "2a", 0, 0, 0.2979], ["O", "4b", "1/3", "2/3", 0.2532], ["O", "6c", 0.3081, 0, 0.105], ["O", "6c", 0.3588, 0, 0.4392]], "relaxed_in": "r²SCAN", "starting_structure": "a calculated one from the Materials Project", "slab": {"atoms": 90, "thickness_A": 16.0, "surface_cell": {"a": 6.17, "b": 12.18, "gamma": 90.0}}}, "values": {"surface_energy_J_per_m2": 1.35, "ionisation_energy_eV": 5.21, "electron_affinity_eV": 1.54, "ionisation_energy_hse06_eV": 5.91, "electron_affinity_hse06_eV": 1.04, "gap_at_face_eV": 3.46, "filled_surface_states_above_valence_top_eV": 0.21, "tensile_surface_stress_averaged_over_directions_N_per_m": 1.0, "outer_atoms_move_out_from_slab_middle_A": {"O": 0.0}}, "ground_state": {"method": "r²SCAN", "program": "dft", "energy_above_hull_meV_per_atom": 24, "magnetic_order": "none"}, "notes_on_the_results": {"notes": ["The surface stress isn't converged with thickness: a thinner slab gives 0.7 N/m.", "The remaining notes are on the crystal's structure and ground state.", "Another structure of this formula, one from the Materials Project in space group Pnma, lies 9 meV per atom below the crystal."]}, "run_times": {"this_property": ["The learned potential PET-OMat, first guess at the structure, which DFT may not use (30 atoms): 12 s on 4 vCPUs (AMD EPYC).", "The learned potential PET-OMat, screening and relaxations of candidate slabs, 5 runs: from 10 s (at most 128 atoms) to 7.5 min (at most 128 atoms, 9 faces) on 16 vCPUs, summing to 22 min.", "r²SCAN relaxation in a fixed cell, 6 runs (cell with vacuum): from 27 s (60 atoms, 6 k-points, 6 steps) to 3.7 min (270 atoms, 2 k-points, 6 steps) on 16 vCPUs (AMD EPYC), summing to 9.6 min.", "r²SCAN single point, 8 runs (cell with vacuum): from 24 s (120 atoms, 2 k-points) to 4.0 min (270 atoms, 4 k-points) on 16 vCPUs (AMD EPYC), summing to 14 min.", "r²SCAN single point, 4 runs: from 25 s (30 atoms, 32 k-points) to 34 s (30 atoms, 40 k-points) on 4 vCPUs (AMD EPYC), summing to 1.9 min.", "r²SCAN single point with band energies, 3 runs (cell with vacuum): from 87 s (90 atoms, 8 k-points, bands at 14 k-points) to 15 min (270 atoms, 4 k-points, bands at 14 k-points) on 16 vCPUs (AMD EPYC), summing to 21 min.", "r²SCAN single point with band energies, 2 runs (30 atoms, bands at 1 k-point): 12 s (18 k-points) and 14 s (32 k-points) on 4 vCPUs (AMD EPYC).", "HSE06 single point with band energies (30 atoms, 18 k-points, bands at 1 k-point): 27 s on 16 vCPUs (AMD EPYC).", "HSE06 single point, 2 runs (2 k-points, cell with vacuum): 31 s (60 atoms) and 2.5 min (120 atoms) on 16 vCPUs (AMD EPYC).", "Together these used 19 vCPU-hours.", "These runs were for 3 cuts of its faces together."]}}